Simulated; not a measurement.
{"material": "amorphous SiO₂/largely crystalline HfO₂ with an oxide layer of 50% Dy and 50% Mg", "family": "dipole layers between amorphous silica and largely crystalline hafnia", "design": {"dopant": "Mg", "codopant": "Dy", "share": 50}, "added_cations_1e14_per_cm2": {"Dy": 3.63, "Mg": 3.63}, "method": "Learned potentials made this structure. NEP89 quenched the two films, and PET-MAD relaxed them, and then, with every mass set to 25 u, melted the middle of the stack at 5000 K, held it at 3200 K for 4.5 ps, cooled it to 1400 K in 9 ps and then to 100 K, and relaxed it. r²SCAN in our DFT code at 500 eV (PAW, Γ point, dipole correction) then relaxed it for up to 12 steps, towards 0.12 eV/Å. Atoms tagged 0 stayed where the potentials put them, and those tagged 2 moved as one body. The undoped stacks' and crystalline oxides' values were calculated beforehand in our DFT code, with the same PAW files. A threshold shift is the vacuum step of a blank, which is the same stack with a layer of HfO₂, less this stack's. The learned potential is poor for open 4f shells, so it melted Y in place of Dy, and only the DFT relaxation tells the two apart. There Dy is trivalent, with its 4f electrons held in the core, so their levels are left out of the gap.", "check_against_measurements": "This method missed its check: for six elements, differences between mean shifts were 0.32 V off, where 0.25 was allowed and predicting no change gives 0.44. That supports a large change's direction, and not its size. The other quantities are unchecked. Measured with Dy alone, in other stacks: about −0.25 V from a 1 nm cap, of which an unknown share reached the interface (Van Elshocht et al., Journal of Vacuum Science and Technology B 27, 209, 2009).", "limits": "There is no silicon channel, gate metal or fixed charge, and the layer was put at the interface by hand. The potentials have no explicit long-range electrostatics. PET-MAD's energies favour large dipoles more than r²SCAN's do, so it probably exaggerates differences between layers. The slab's free faces can set its gap. The melt's height is fixed by an assumed volume for each oxide, which the added thickness mostly repeats.", "note": "This is one small glass. Its step scatters from glass to glass by 0.6 to 1.2 V, depending on the layer, so only the mean of many is a prediction. A state's shares are as our DFT code divides it among the atoms, and another division would give other shares.", "caution": "Some of these results are doubtful; see the notes after them.", "zero_of_the_shifts": "The blank only adds HfO₂ to HfO₂, which should shift nothing, yet its vacuum step lies 0.26 ± 0.05 V from that of the stack with no layer, for an unknown cause. So the zero of these shifts is unsure by about that much, and those from the blank were mostly more negative than the measured ones.", "threshold_shift_of_all_cells_V": {"mean": -0.388, "standard_error": 0.078, "cells": 128, "mean_from_the_stack_with_no_layer": -0.124}, "r2SCAN": {"vacuum_step_hafnia_less_silica_eV": -2.28, "slab_gap_eV": 3.501, "highest_filled_state_shares": {"O": 0.96, "Si": 0.02, "Hf": 0.01, "Mg": 0.01, "Dy": 0.0}, "lowest_empty_state_shares": {"O": 0.42, "Si": 0.0, "Hf": 0.56, "Mg": 0.0, "Dy": 0.01}, "threshold_shift_V": 0.898, "largest_force_left_eV_per_angstrom": 0.094, "dopants": {"Dy": {"effective_coordination_number": 4.81, "oxygen_bond_angstrom": 2.218, "share_of_its_oxygens_on_Si": 0.42, "share_of_its_oxygens_on_Hf": 0.63}, "Mg": {"effective_coordination_number": 3.97, "oxygen_bond_angstrom": 2.005, "share_of_its_oxygens_on_Si": 0.56, "share_of_its_oxygens_on_Hf": 0.69}}, "Si_O_Si_bridges": 41, "oxygens_on_one_Si": 14, "O_O_bonds": 0}, "structure_from_the_learned_potentials": {"cell_angstrom": [10.5, 10.5, 29.0], "elements": "O O O O O O O O Si O Si O O O Si O Si O O Si O Si O O Si Si Si O O O Si O O O Si O Si O O O Si O O O O O O O O Si Si Si Si O Si O O O O Si O O Si O Si O Si O O O Si Si Hf O O Hf Hf O O O O Hf O O O O O Hf O Hf O O O O Hf O O Hf O Hf O Hf O O O O O O Hf O O O O Hf Hf Hf O Hf O O Hf O O O Hf O Hf O O O Hf Hf O O Hf O Hf O O O Hf O Hf O O O Mg Dy Mg Mg Mg O O O Dy Dy O O Dy O O O", "tags": "001010101101101100101000000111100101010101101000101000101111001110101011212122221212212111121121211212122211222212112122112122122122112111121211111111111111111111", "positions_angstrom": [[5.346, 7.885, 5.726], [6.791, 5.822, 6.127], [8.692, 6.588, 12.149], [0.037, 2.566, 6.942], [2.823, 10.287, 16.941], [3.437, 4.273, 8.361], [6.273, 3.4, 17.442], [1.665, 0.792, 5.974], [2.255, 8.66, 10.403], [6.086, 2.348, 11.893], [1.586, 2.216, 6.736], [7.362, 5.182, 10.194], [1.517, 10.182, 10.327], [2.336, 8.826, 7.472], [8.195, 0.109, 9.609], [4.01, 6.57, 13.756], [7.77, 0.373, 6.575], [4.191, 5.452, 6.102], [7.11, 9.065, 12.743], [1.474, 7.513, 7.949], [6.884, 2.727, 14.476], [8.383, 5.905, 6.396], [7.542, 0.557, 8.17], [5.347, 9.317, 7.922], [9.937, 8.491, 6.186], [5.214, 8.133, 9.037], [2.143, 9.734, 6.111], [0.85, 4.863, 12.128], [3.497, 7.359, 19.053], [3.81, 8.572, 9.859], [0.311, 0.638, 11.002], [5.153, 6.782, 8.122], [8.458, 3.424, 8.262], [6.119, 5.777, 12.433], [2.932, 2.97, 9.176], [3.988, 0.67, 12.218], [5.375, 6.476, 6.525], [8.546, 9.052, 10.153], [8.534, 5.994, 8.021], [2.141, 8.186, 11.943], [9.028, 3.075, 6.764], [9.878, 1.06, 19.462], [9.817, 4.488, 10.076], [8.937, 9.77, 6.276], [9.715, 0.191, 14.98], [9.098, 7.178, 5.65], [3.725, 9.862, 5.67], [1.899, 6.135, 7.169], [9.605, 0.842, 9.905], [8.52, 4.809, 9.132], [6.605, 8.872, 14.299], [2.922, 4.879, 6.93], [5.168, 9.394, 6.294], [10.449, 7.977, 7.641], [7.192, 9.096, 11.115], [0.84, 8.941, 5.407], [6.212, 8.062, 10.311], [1.763, 3.756, 9.942], [6.916, 0.164, 10.649], [5.56, 6.179, 13.897], [6.382, 10.398, 5.861], [2.355, 1.893, 8.123], [0.187, 9.947, 13.922], [4.0, 2.426, 10.25], [7.611, 5.483, 11.796], [8.192, 1.866, 6.067], [4.468, 2.14, 11.801], [2.261, 3.598, 6.138], [1.532, 7.468, 9.547], [8.988, 4.465, 5.912], [0.518, 3.808, 10.932], [7.314, 2.663, 12.863], [3.917, 2.404, 23.168], [0.539, 2.214, 11.423], [2.628, 4.157, 23.538], [8.332, 2.119, 18.842], [1.251, 4.156, 22.068], [0.129, 9.406, 21.771], [7.909, 5.899, 21.577], [7.904, 9.401, 21.577], [0.879, 5.749, 17.489], [3.914, 9.404, 23.168], [6.044, 6.18, 17.799], [5.382, 5.905, 21.77], [5.068, 7.654, 23.589], [6.093, 4.292, 20.02], [2.655, 9.404, 21.585], [2.05, 5.933, 19.103], [3.746, 1.322, 19.037], [3.436, 9.816, 18.687], [2.672, 3.709, 15.307], [7.873, 7.653, 23.529], [8.549, 1.658, 13.059], [0.038, 8.334, 14.139], [1.251, 7.657, 22.07], [4.258, 1.515, 15.624], [2.623, 0.654, 23.539], [10.1, 9.34, 19.262], [6.576, 7.273, 14.538], [3.919, 5.904, 23.166], [8.52, 1.608, 16.925], [6.502, 4.156, 22.063], [1.403, 2.528, 17.276], [10.314, 7.657, 23.593], [5.07, 4.155, 23.59], [2.625, 7.657, 23.541], [0.904, 4.397, 19.959], [0.801, 7.377, 19.917], [9.162, 9.404, 23.16], [2.659, 5.908, 21.584], [0.132, 2.406, 21.772], [5.378, 9.406, 21.773], [10.459, 9.028, 17.366], [9.164, 2.405, 23.161], [5.184, 2.816, 18.992], [0.764, 4.181, 15.993], [5.065, 0.655, 23.592], [2.3, 1.477, 15.732], [7.872, 0.657, 23.526], [10.312, 0.655, 23.59], [8.956, 2.158, 14.982], [6.569, 1.48, 19.525], [7.875, 4.157, 23.538], [8.853, 7.429, 19.273], [6.495, 0.656, 22.06], [7.906, 2.413, 21.577], [7.072, 8.114, 18.154], [0.134, 5.907, 21.777], [10.316, 4.154, 23.592], [1.525, 10.336, 19.521], [1.249, 0.656, 22.068], [9.164, 5.903, 23.163], [9.045, 4.175, 15.916], [7.258, 9.548, 15.631], [6.498, 7.656, 22.06], [6.292, 7.599, 19.965], [9.477, 5.715, 19.919], [8.21, 9.736, 18.45], [0.424, 2.543, 14.852], [2.657, 2.402, 21.586], [5.072, 6.038, 19.49], [5.379, 2.406, 21.772], [7.194, 4.988, 16.507], [8.76, 4.138, 18.993], [5.077, 9.396, 14.458], [1.729, 10.473, 14.347], [4.927, 3.133, 14.793], [3.36, 9.455, 13.195], [10.488, 6.673, 12.795], [8.851, 10.181, 16.629], [5.193, 10.349, 16.174], [8.213, 6.833, 16.751], [0.774, 5.732, 14.702], [5.753, 4.998, 15.05], [1.53, 2.095, 19.301], [10.263, 7.261, 16.103], [3.943, 3.251, 12.907], [3.636, 4.548, 19.016], [2.607, 4.91, 13.438], [8.043, 4.062, 12.474], [5.324, 9.328, 17.898], [10.464, 10.324, 12.367]]}, "structure_after_r2SCAN": {"cell_angstrom": [10.5, 10.5, 29.0], "elements": "O O O O O O O O Si O Si O O O Si O Si O O Si O Si O O Si Si Si O O O Si O O O Si O Si O O O Si O O O O O O O O Si Si Si Si O Si O O O O Si O O Si O Si O Si O O O Si Si Hf O O Hf Hf O O O O Hf O O O O O Hf O Hf O O O O Hf O O Hf O Hf O Hf O O O O O O Hf O O O O Hf Hf Hf O Hf O O Hf O O O Hf O Hf O O O Hf Hf O O Hf O Hf O O O Hf O Hf O O O Mg Dy Mg Mg Mg O O O Dy Dy O O Dy O O O", "tags": "001010101101101100101000000111100101010101101000101000101111001110101011212122221212212111121121211212122211222212112122112122122122112111121211111111111111111111", "positions_angstrom": [[5.346, 7.885, 5.726], [6.791, 5.822, 6.127], [8.607, 6.55, 12.016], [0.037, 2.566, 6.942], [2.625, 10.122, 16.702], [3.437, 4.273, 8.361], [6.108, 3.212, 17.07], [1.665, 0.792, 5.974], [2.259, 8.614, 10.378], [6.041, 2.286, 11.756], [1.586, 2.216, 6.736], [7.295, 5.105, 10.123], [1.566, 10.138, 10.267], [2.336, 8.826, 7.472], [8.239, 0.052, 9.552], [3.947, 6.597, 13.666], [7.77, 0.373, 6.575], [4.191, 5.452, 6.102], [7.299, 8.96, 12.699], [1.474, 7.513, 7.949], [6.833, 2.545, 14.348], [8.383, 5.905, 6.396], [7.542, 0.557, 8.17], [5.347, 9.317, 7.922], [9.937, 8.491, 6.186], [5.214, 8.133, 9.037], [2.143, 9.734, 6.111], [0.788, 4.775, 12.116], [3.442, 7.128, 18.723], [3.821, 8.535, 9.879], [0.33, 0.57, 10.882], [5.153, 6.782, 8.122], [8.458, 3.424, 8.262], [5.978, 5.79, 12.233], [2.932, 2.97, 9.176], [3.979, 0.568, 12.169], [5.375, 6.476, 6.525], [8.585, 8.973, 10.024], [8.534, 5.994, 8.021], [2.099, 8.119, 11.907], [9.028, 3.075, 6.764], [9.746, 0.897, 19.133], [9.804, 4.457, 10.078], [8.937, 9.77, 6.276], [9.682, 0.062, 14.76], [9.098, 7.178, 5.65], [3.725, 9.862, 5.67], [1.899, 6.135, 7.169], [9.667, 0.768, 9.753], [8.52, 4.809, 9.132], [6.697, 8.703, 14.195], [2.922, 4.879, 6.93], [5.168, 9.394, 6.294], [10.449, 7.977, 7.641], [7.294, 9.017, 11.064], [0.84, 8.941, 5.407], [6.226, 8.049, 10.304], [1.792, 3.763, 9.976], [7.032, 0.105, 10.668], [5.474, 6.102, 13.732], [6.382, 10.398, 5.861], [2.355, 1.893, 8.123], [0.149, 9.787, 13.708], [3.981, 2.334, 10.193], [7.5, 5.458, 11.706], [8.192, 1.866, 6.067], [4.431, 2.041, 11.73], [2.261, 3.598, 6.138], [1.536, 7.42, 9.539], [8.988, 4.465, 5.912], [0.502, 3.739, 10.901], [7.248, 2.611, 12.735], [3.825, 2.167, 22.772], [0.54, 2.134, 11.334], [2.536, 3.92, 23.142], [8.185, 1.952, 18.569], [1.16, 3.919, 21.672], [0.037, 9.169, 21.375], [7.817, 5.662, 21.181], [7.812, 9.164, 21.181], [0.674, 5.549, 17.338], [3.822, 9.167, 22.772], [5.965, 6.021, 17.379], [5.29, 5.668, 21.374], [4.976, 7.417, 23.193], [6.013, 4.055, 19.632], [2.563, 9.167, 21.189], [2.022, 5.71, 18.836], [3.614, 1.113, 18.735], [3.3, 9.626, 18.409], [2.634, 3.621, 15.153], [7.781, 7.416, 23.133], [8.537, 1.655, 12.813], [-0.057, 8.194, 13.95], [1.159, 7.42, 21.674], [4.169, 1.366, 15.478], [2.531, 0.417, 23.144], [9.966, 9.183, 19.039], [6.549, 7.112, 14.392], [3.827, 5.667, 22.77], [8.417, 1.469, 16.664], [6.411, 3.918, 21.667], [1.285, 2.35, 16.995], [10.222, 7.42, 23.197], [4.978, 3.918, 23.194], [2.533, 7.42, 23.145], [0.831, 4.137, 19.608], [0.754, 7.176, 19.583], [9.07, 9.167, 22.765], [2.567, 5.671, 21.188], [0.04, 2.169, 21.376], [5.286, 9.169, 21.377], [10.41, 8.905, 17.158], [9.072, 2.168, 22.765], [5.028, 2.612, 18.614], [0.707, 4.037, 15.771], [4.973, 0.418, 23.196], [2.204, 1.328, 15.482], [7.78, 0.42, 23.13], [10.22, 0.418, 23.194], [8.962, 2.02, 14.735], [6.412, 1.262, 19.149], [7.783, 3.92, 23.142], [8.796, 7.272, 18.947], [6.403, 0.419, 21.664], [7.814, 2.176, 21.182], [7.014, 7.968, 17.749], [0.043, 5.67, 21.381], [10.225, 3.916, 23.196], [1.391, 10.21, 19.333], [1.157, 0.419, 21.672], [9.072, 5.666, 22.768], [9.036, 3.987, 15.618], [7.348, 9.184, 15.621], [6.406, 7.419, 21.664], [6.229, 7.385, 19.574], [9.455, 5.537, 19.458], [8.106, 9.581, 18.217], [0.442, 2.397, 14.585], [2.565, 2.165, 21.19], [5.054, 5.831, 19.071], [5.288, 2.169, 21.376], [7.165, 4.764, 16.197], [8.615, 3.99, 18.582], [5.226, 9.358, 14.309], [1.691, 10.294, 14.111], [4.861, 2.995, 14.692], [3.428, 9.3, 13.118], [10.426, 6.584, 12.624], [8.883, 10.077, 16.453], [5.202, 10.286, 16.01], [8.209, 6.56, 16.498], [0.806, 5.66, 14.584], [5.67, 4.846, 14.777], [1.394, 1.906, 19.002], [10.214, 7.123, 15.913], [3.897, 3.154, 12.817], [3.567, 4.326, 18.662], [2.606, 4.861, 13.315], [7.888, 4.079, 12.48], [5.192, 9.163, 17.629], [10.368, 10.211, 12.183]]}, "notes_on_the_results": {"known_limit": "Where our DFT code holds a lanthanide's 4f shell in the core, it uses pslibrary's PAW files with an added f projector. That projector was set by agreement with VASP, so a repeat in VASP isn't wholly independent. "}, "run_times": ["melt and quench of 2 cells with the learned potential PET-MAD, 64 runs (162 atoms): 2,444 to 7,464 s each on 4 vCPUs (AMD EPYC, Intel Xeon).", "r²SCAN relaxation in our DFT code, 128 runs (162 atoms): 111 to 1,557 s each on 16 vCPUs (AMD EPYC, Intel Xeon).", "HSE06 single point in our DFT code, 4 runs (162 atoms): 434 to 1,188 s each on 16 vCPUs (AMD EPYC, Intel Xeon)."]}